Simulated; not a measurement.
{"formula": "Bi2(SeO3)2(SeO4)", "space_group": "C2/c", "property": "Seebeck coefficient against doping and temperature", "of": {"carriers": "electrons"}, "method": {"name": "Boltzmann equation at a constant relaxation time, on r²SCAN's bands with spin–orbit coupling", "program": "The DFT code and BoltzTraP2 26.3.1"}, "notes": ["BoltzTraP2 interpolated the bands from 81 k-points that symmetry leaves distinct, and misses further points near the edges by about 2 meV.", "Each mass is that of one parabolic band with as many electrons and the same conductivity or Seebeck coefficient.", "The values without an axis are for grains of all orientations side by side. In so low a symmetry the axes are the conductivity's principal ones, which are found anew at each doping and temperature.", "While one sign of carrier conducts, the coefficient depends on how the relaxation time changes with energy, and not on its length. The second set of values has scattering in proportion to the density of states, which in doped crystals missed measurements by more, nearly always falling short, and sometimes had the wrong sign.", "Doping only moves the Fermi level in the static crystal's bands, which is crude at 10²¹ per cm³. Phonon drag and polarons are left out, and whether the crystal can be so doped or so heated isn't calculated.", "The remaining notes are on the crystal's structure and ground state.", "With spin–orbit coupling a gap in r²SCAN is usually too narrow, so it needn't be nearer the real one than the gap without."], "caution": "Some of these results are doubtful; see the notes after them.", "structure": {"cell": {"a": 15.994, "b": 7.568, "c": 8.089, "beta": 112.99}, "sites": [["Bi", "8f", 0.18, 0.1536, 0.1505], ["Se", "4e", 0, 0.8911, 0.25], ["Se", "8f", 0.1261, 0.4271, 0.4675], ["O", "8f", 0.0196, 0.2282, 0.9318], ["O", "8f", 0.0927, 0.0121, 0.305], ["O", "8f", 0.1294, 0.3747, 0.2654], ["O", "8f", 0.1914, 0.2711, 0.6112], ["O", "8f", 0.2053, 0.3995, 0.0185]], "relaxed_in": "r²SCAN", "starting_structure": "a measured one from the Crystallography Open Database"}, "values": {"net_doping_per_cm3": [1e+18, 1e+19, 1e+20, 1e+21], "seebeck_coefficient_microvolt_per_K": {"300 K": [-648, -450, -255, -75], "600 K": [-735, -536, -339, -151], "900 K": [-784, -586, -388, -197]}, "seebeck_coefficient_with_scattering_by_density_of_states_microvolt_per_K": {"300 K": [-590, -392, -198, -33], "600 K": [-698, -500, -303, -125], "900 K": [-760, -561, -364, -179]}, "seebeck_coefficient_by_axis_microvolt_per_K": {"best conducting": {"300 K": [-644, -446, -250, -69], "600 K": [-724, -526, -328, -137], "900 K": [-775, -577, -379, -190]}, "second": {"300 K": [-652, -454, -258, -71], "600 K": [-755, -557, -360, -176], "900 K": [-799, -601, -403, -208]}, "third": {"300 K": [-653, -454, -260, -89], "600 K": [-732, -533, -336, -146], "900 K": [-782, -583, -386, -194]}}, "conductivity_over_relaxation_time_1e18_per_ohm_m_s": {"300 K": [0.0066, 0.066, 0.62, 3.6], "600 K": [0.0031, 0.031, 0.3, 2.3], "900 K": [0.0022, 0.022, 0.21, 1.9]}, "conductivity_over_relaxation_time_by_axis_1e18_per_ohm_m_s": {"best conducting": {"300 K": [0.0098, 0.097, 0.91, 5.1], "600 K": [0.0043, 0.043, 0.41, 3.1], "900 K": [0.0029, 0.029, 0.28, 2.4]}, "second": {"300 K": [0.0051, 0.05, 0.47, 2.8], "600 K": [0.0026, 0.026, 0.25, 2.1], "900 K": [0.002, 0.02, 0.2, 1.8]}, "third": {"300 K": [0.0051, 0.05, 0.47, 2.8], "600 K": [0.0023, 0.023, 0.23, 1.7], "900 K": [0.0016, 0.016, 0.16, 1.4]}}, "fermi_level_above_the_conduction_band_bottom_eV": {"300 K": [-0.14, -0.08, -0.02, 0.05], "600 K": [-0.35, -0.24, -0.12, 0.02], "900 K": [-0.58, -0.4, -0.22, -0.03]}, "conductivity_mass_in_electron_masses": {"300 K": [4.2, 4.3, 4.6, 7.9], "600 K": [9.2, 9.2, 9.5, 12], "900 K": [13, 13, 13, 15]}, "seebeck_mass_in_electron_masses": {"300 K": [3.3, 3.3, 3.3, 2.6], "600 K": [3.2, 3.2, 3.2, 3.1], "900 K": [3.2, 3.2, 3.2, 3.1]}, "highest_power_factor_over_relaxation_time_1e10_W_per_m_K2_s": {"300 K": 4.5, "600 K": 5.6, "900 K": 7.2}, "doping_at_that_power_factor_per_cm3": {"300 K": 2e+20, "600 K": 6e+20, "900 K": 1e+21}, "seebeck_coefficient_at_that_power_factor_microvolt_per_K": {"300 K": -192, "600 K": -189, "900 K": -197}, "gap_of_these_bands_eV": 3.61}, "ground_state": {"method": "r²SCAN", "program": "dft", "energy_above_hull_meV_per_atom": 0, "magnetic_order": "none"}, "notes_on_the_results": {"notes": ["The bands have a gap of 3.61 eV, against a gap of 4.06 eV without spin–orbit coupling.", "Within 0.3 eV of their bottom, the conduction bands have minima at a point near k = (0.8, 0, −0.19) (2 valleys), at the zone-boundary point k = (1, 0, 0) (one valley, 0.10 eV higher) and at a point near k = (1, 0.3, 0) (2 valleys, 0.26 eV higher). Here k is in the reciprocal axes of the conventional cell. Valleys with a barrier of under 15 meV between them count as one.", "The highest power factor is sought among the dopings of 10¹⁷ to 10²¹ per cm³ that give the coefficient the carriers' own sign, and leave the Fermi level within 0.5 eV of the gap. At 900 K it is still rising at one of those limits.", "The remaining notes are on the crystal's structure and ground state.", "The ground state's band edges weren't searched for again with spin–orbit coupling, so its gap with that may be too wide.", "Without spin–orbit coupling, a wide gap in r²SCAN of an oxide of Bi is typically within about 10% of the measured edge of absorption."], "on_the_method": {"known_error": "In our only tests with gaps over 1 eV in r²SCAN, on three oxides and TiCoSb, whose gaps reach 2.2 eV, it fell short of all 14 measured coefficients, typically by a third."}}, "run_times": {"this_property": ["r²SCAN+SOC single point with band energies, 3 runs (30 atoms, 3×3×3 k-mesh): from 17 s (bands at 5 k-points) to 83 s (bands at 84 k-points) on 16 vCPUs (AMD EPYC), summing to 2.5 min.", "BoltzTraP2, band interpolation and Boltzmann transport (30 atoms, 21 bands, 81 irreducible k-points): 6 s on 4 vCPUs (AMD EPYC).", "BoltzTraP2, band interpolation and search for valleys (30 atoms, 21 bands, 81 irreducible k-points): 2 s on 4 vCPUs (AMD EPYC).", "Together these used 40 vCPU-minutes."]}}